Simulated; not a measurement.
{"formula": "Ni2AuAl", "space_group": "P4/mmm", "property": "Mössbauer parameters", "of": {"nucleus": "197Au"}, "method": {"name": "r²SCAN", "program": "dft", "known_error": "Those of linear gold(I) were 11 to 38% too small, and those of square-planar gold(III) up to 1.9 mm/s off, most of all where the measured one is near zero."}, "notes": ["Spin–orbit coupling is left out, which can move the gradients at and beside Au. In our tests it moved some heavy elements' by next to nothing, and Bi's in Bi₂Se₃ by over half.", "The line was fitted to shifts from −1.47 to +2.45 mm/s, so one outside that range may be further off."], "structure": {"cell": {"a": 3.761, "c": 3.602}, "sites": [["Ni", "2e", 0, 0.5, 0.5], ["Au", "1a", 0, 0, 0], ["Al", "1c", 0.5, 0.5, 0]], "relaxed_in": "r²SCAN", "starting_structure": "a calculated one, made by putting other elements into a structure from the Materials Project or the Crystallography Open Database and relaxing it with the learned potential PET-OMat"}, "values": {"sites": {"Au": {"isomer_shift_mm_per_s": null, "quadrupole_splitting_mm_per_s": -1.51, "Vzz_1e21_V_per_m2": -14.2, "asymmetry": 0, "Vzz_axis": "along c"}}}, "ground_state": {"method": "r²SCAN", "program": "dft", "energy_above_hull_meV_per_atom": 30, "magnetic_order": "none"}, "notes_on_the_results": {"notes": ["The parameters are for atoms at rest. Velocities are for the γ ray of 77.3 keV. The splitting has the sign of eQVzz, for the ground level's tabulated quadrupole moment Q of +547 mb (Stone, IAEA, INDC(NDS)-0833, 2021).", "At Au the isomer shift comes out as +3.57 mm/s.", "By Löwdin's projections in the DFT code, Au's d orbitals hold 9.57 electrons, and dxy + dx²−y² − (dxz + dyz)/2 − dz² is −0.04, with z along the axis of Vzz. These counts move charge from anions to cations, so they compare only between sites with like neighbours, and to about 0.03 electron. A positive imbalance makes Vzz more positive, but uneven p orbitals, which aren't counted, often outweigh it.", "The isomer shift is against a source in Pt, from the density at the nucleus by a straight line that is fitted to the measured shifts of 12 sites. It misses those by nearly a fifth of their range, so the shift isn't given as a value."]}, "run_times": {"this_property": ["r²SCAN single point with electric field gradients (4 atoms, 19,404 k-points): 2.3 min on 4 vCPUs (Intel Xeon).", "r²SCAN single point with electric field gradients on a coarser k-mesh as a check (4 atoms, 7,680 k-points): 18 s on 4 vCPUs (Intel Xeon).", "r²SCAN single point (4 atoms, 4,050 k-points): 19 s on 4 vCPUs (AMD EPYC).", "Together these used 12 vCPU-minutes."]}}